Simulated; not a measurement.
{"defect": "N in place of Si", "place": "2.9 Å into the Si from interface 2, Si(001) under SiO₂", "stack": "SiO₂ on Si(001)", "series": ["N on the Si site of Si in a stack of SiO₂ on Si(001), by its depth at interface 2, Si(001) under SiO₂"], "model": "The clean cell has 258 atoms and is 12.2 × 12.2 Å in the plane. It repeats 18 Å of Si and 12 Å of amorphous SiO₂, with no vacuum. In the plane the Si has r²SCAN's lattice constant (a = 5.444 Å). The film is one small, fully bonded network of about 2.3 g/cm³, which stands in for the glass. The channel's atoms with one, two and three bonds to O number 2, 6 and 2 at interface 1, and 4, 5 and 2 at interface 2. The cell is one of 48 networks that were annealed by switching bonds under a model of springs, with six H atoms on chosen sorts of site. The learned potential PET-MAD relaxed the lowest, and r²SCAN chose among eight for a low energy, a clean gap, a small field in the channel and a usual density. The cell was aged until 47 anneals and pushes with PET-MAD proposed nothing that r²SCAN put 0.01 eV lower. r²SCAN then relaxed its atoms and its period. A real interface has many local structures, and this is only one.", "method": "Plane-wave PAW DFT in our DFT code, with waves that fade out about a cutoff of 510 eV and end at 561, the one k-point (¼, ¼, ¼) and 0.01 eV of Gaussian smearing. The meta-GGA r²SCAN and the screened hybrid HSE06 each relaxed all the atoms, at a fixed lattice. The learned potential PET-MAD, which knows no charge, relaxed 48 starts near this site and proposed 16 forms. Rough neutral single points, and then the relaxed states' orbitals, suggested which charges could be stable with the Fermi level between about -0.2 and 1.4 eV on HSE06's scale below. No charge past ±4 was tried, nor past ±2 in a cell that differs from the clean one only by an O atom or an added H. r²SCAN relaxed the likeliest forms, and some that were built by rule, with the charge +1, 0 or −1. In each charge that it held, it also relaxed any new form among the lowest two that another learned potential found from those forms and 32 or more distortions. That search had two rounds, whose starts and forms are counted together, repeats included. The second had more and other distortions, and handed up to twice as many forms to r²SCAN. HSE06 relaxed the lowest of them and further starts, with the charge +1, 0 or −1. Each charge's lowest state was then solved again, in every functional, with a free spin and a search for lower electronic states. A charge counts only if it stays at the defect. Its periodic images are removed by this study's own solution of Komsa and Pasquarello's model, with a Gaussian charge and a fitted dipole between layers of calculated permittivity, lined up at the far atoms. As a check, HSE06 relaxed each state again in a cell of twice the area, without that search. A layer's band edges are calculated apart, in the same functional on a k-mesh, and lined up by the potential at its inner atoms. They are the bulk material's, and lack a thin layer's confinement, though a monolayer's are those of the lone sheet. A crystal's have r²SCAN's shift from spin–orbit coupling, which nothing else has, and a glass's lie in the tails of its bands. No energy has vibrations or temperature.", "known_errors": "Against 10 measured levels of dangling bonds at Si and SiC under SiO₂, HSE06 was 0.58 eV off on average (28% of the gap). That failed our check, as it did no better between like cases than predicting no change. On Si its +1/0 levels were on average 0.31 eV too low (28%), and its 0/−1 levels 0.13 eV too high (12%). On SiC those of a C adatom over a second-layer C, which may not be the measured centre, were 2.01 eV too high (62%). Against 46 measured levels of main-group defects in bulk crystals, placed in the middle of such stacks' channels, HSE06 gave a value for 43, and was 0.13 eV off on average (7% of the gap). That missed our marks, but beat predicting no change between like cases. Against 24 measured levels of transition metals placed likewise, HSE06 was 0.18 eV off on average (13% of the gap). That passed our check. Against 9 measured levels in insulators, which are less surely assigned, HSE06 gave a value for 7, and was 0.54 eV off on average (8% of the insulator's calculated gap), mostly too low. That missed our marks, but beat predicting no change between like cases. Against 36 measured valence offsets at insulators, HSE06 was 0.73 eV off on average (36% of their size), mostly too low. That missed our marks, but beat predicting no change between like cases. HSE06's isotropic hyperfine couplings were a median of 22% from 9 measured ones. That missed our marks, but beat predicting no change between like cases. This stack's HSE06 barrier for holes from Si into amorphous SiO₂, as a mean over its interfaces, is 0.74 eV (17%) under the median of 4 laboratories' measurements. This stack's HSE06 barrier for electrons from the valence edge of Si into amorphous SiO₂, as a mean over its interfaces, is 0.49 eV (12%) under the median of 2 laboratories' measurements. A 4×4 k-mesh moved r²SCAN's formation energies of seven defects by up to 0.03 eV (about 1%) in a stack on Si that is 12 Å wide, and a Si vacancy's by 0.18 eV (about 5%) in one of 11 Å. The search for forms had one round unless the method says two, and it can miss a lower one, above all in a glass. After one round, a harder search put some charge over 0.1 eV lower in r²SCAN in 18 of 70 random defects, by 0.55 eV on average (19% of those formation energies) and up to 1.3. After two, a third round did so in 8 of 50 others, by 0.47 eV on average (23% of those formation energies) and up to 1.0. A state with fewer than two unpaired electrons had our DFT code's light search for lower electronic states, and its standard one lowered none of 180 such states. In 139 defects, VASP's r²SCAN levels on the same structures differed by 0.02 eV on average (0.8% of the first layer's HSE06 gap).", "conventions": "Edges, levels and orbitals count from each functional's own valence edge of Si, where that layer comes nearest to the defect. A formation energy has the Fermi level there, and exchanges atoms with N₂ molecules and Si. A solid element has its r²SCAN structure, a dense k-mesh, and no spin unless it's Cr, Mn, Fe, Co or Ni. Atoms keep their numbers in the clean stack. The near atoms' places count from the defect's centre, with z across the layers. Each is at its periodic image nearest that, so a bond may cross the cell's edge. An IAO charge is an atom's charge in our DFT code's intrinsic atomic orbitals. A distortion includes any shift of whole layers against each other, which so small a cell can exaggerate.", "the_site_in_the_clean_stack_in_HSE06": {"atoms": [{"atom": "Si22", "bonds_angstrom": ["Si 2.337", "Si 2.364", "Si 2.371", "Si 2.385"], "bond_angles_degrees": [106.8, 107.1, 108.8, 109.8, 110.2, 114.0], "iao_charge": 0.0}]}, "band_edges_eV": {"HSE06": {"Si": {"valence": 0.0, "conduction": 1.13}, "amorphous SiO₂": {"valence": -3.85, "conduction": 3.62}}, "HISS": {"Si": {"valence": 0.0, "conduction": 1.41}, "amorphous SiO₂": {"valence": -4.37, "conduction": 4.17}}, "TASK": {"Si": {"valence": 0.0, "conduction": 1.0}, "amorphous SiO₂": {"valence": -3.65, "conduction": 4.85}}, "r²SCAN": {"Si": {"valence": 0.0, "conduction": 0.76}, "amorphous SiO₂": {"valence": -3.26, "conduction": 3.1}}, "G₀W₀ from HSE06, in the bulk crystal, on HSE06's scale, with no like correction to the defect's levels": {"known_error": "G₀W₀'s edges aren't shown to be better than the hybrids'. It has no vertex terms or vibrations, its gap of Si is 1.41 eV, or 26% over the 1.12 measured at room temperature, and a start from r²SCAN made seven crystals' gaps 6 to 15% narrower.", "Si": {"valence": -0.55, "conduction": 0.86}}}, "lowest held charges as the Fermi level rises through the gap of Si": {"HSE06": ["+1", "0", "−1"], "HISS": ["+1", "0", "−1"], "TASK": ["0", "−1"], "r²SCAN": ["0", "−1"]}, "charge_transition_levels": [{"charges": "+1/0", "eV": {"HSE06": 0.14, "HISS": 0.23, "TASK": -0.09, "r²SCAN": -0.07}, "against Si": {"in the gap": ["HSE06", "HISS"], "under the valence edge": ["TASK", "r²SCAN"]}, "in_HSE06": {"both_charges_can_be_the_lowest": true, "mass_weighted_distortion_angstrom_root_u": 2.0, "from the edges of Si, eV": {"over_valence": 0.14, "under_conduction": 0.99}, "from the edges of amorphous SiO₂, eV": {"over_valence": 3.99, "under_conduction": 3.48}, "at the fixed atoms of charge +1": {"vertical_level_eV": 0.34, "relaxation_energy_eV": 0.2}, "at the fixed atoms of charge 0": {"vertical_level_eV": -0.08, "relaxation_energy_eV": 0.22}, "eV in a cell of twice the area": 0.12}}, {"charges": "0/−1", "eV": {"HSE06": 0.87, "HISS": 1.19, "TASK": 0.73, "r²SCAN": 0.66}, "against Si": {"in the gap": ["HSE06", "HISS", "TASK", "r²SCAN"]}, "in_HSE06": {"both_charges_can_be_the_lowest": true, "mass_weighted_distortion_angstrom_root_u": 2.3, "from the edges of Si, eV": {"over_valence": 0.87, "under_conduction": 0.26}, "from the edges of amorphous SiO₂, eV": {"over_valence": 4.72, "under_conduction": 2.75}, "at the fixed atoms of charge 0": {"vertical_level_eV": 1.12, "relaxation_energy_eV": 0.26}, "at the fixed atoms of charge −1": {"vertical_level_eV": 0.54, "relaxation_energy_eV": 0.32}, "eV in a cell of twice the area": 0.87}}], "U = E(q+1) + E(q−1) − 2E(q), in eV, by q": {"0": {"HSE06": 0.73, "HISS": 0.96, "TASK": 0.82, "r²SCAN": 0.72}}, "charge_states": [{"charge": "+1", "formation_energy_eV": {"HSE06": 1.48, "HISS": 1.46, "r²SCAN": 1.44}, "in_HSE06": {"net_spin_moment_mu_B": 0, "atoms": [{"atom": "N259", "bonds_angstrom": {"Si11": 1.832, "Si34": 1.833, "Si14": 1.862}, "bond_angles_degrees": [116.3, 118.5, 120.7], "iao_charge": -0.96}], "new_bonds_angstrom": {"Si11–N259": 1.83, "Si14–N259": 1.86, "Si34–N259": 1.83}, "largest_move_of_a_host_atom_angstrom": {"within 5 Å": 0.54, "beyond": 0.19}, "localised_orbitals": [{"eV": 0.35, "spin": "both", "filling": 0.0, "share_on_the_near_atoms": 0.48, "largest_shares": {"Si31": 0.37}}], "included_correction_for_periodic_images_eV": 0.05, "near_atoms_angstrom": {"N259": [-0.02, 0.08, 0.06], "Si11": [-1.63, -0.23, -0.77], "Si34": [0.39, -1.03, 1.46], "Si14": [1.32, 0.95, -0.9], "Si24": [1.07, -3.0, 0.41], "Si5": [2.53, -0.62, -2.21], "Si10": [-2.32, 1.51, -2.15], "Si31": [-0.9, 2.87, 1.94], "Si1": [-2.07, -2.17, -2.07], "Si2": [0.51, 2.73, -2.41], "Si41": [-1.34, -1.71, 3.0], "Si29": [-3.66, -0.54, 0.51], "Si45": [2.19, -0.52, 2.99], "Si25": [3.26, 1.81, 0.37], "O210": [-1.01, 2.25, -2.87], "Si13": [-0.73, -3.73, -0.94], "O178": [1.54, -1.14, -3.42]}}, "change of HSE06's formation energy in a cell of twice the area, eV": 0.01, "higher_forms_without_the_electronic_search": {"r²SCAN": [{"eV_higher": 0.1, "net_spin_moment_mu_B": 0, "new_bonds_angstrom": {"Si11–N259": 2.01, "Si14–N259": 2.04, "Si31–N259": 2.07, "Si34–N259": 1.98}}, {"eV_higher": 0.53, "net_spin_moment_mu_B": 0, "new_bonds_angstrom": {"Si11–Si34": 2.4, "Si14–N259": 1.84, "Si31–N259": 1.81, "Si34–N259": 1.8}, "broken_bonds_angstrom": {"Si34–Si45": 3.78}}, {"eV_higher": 0.65, "net_spin_moment_mu_B": 0, "new_bonds_angstrom": {"Si11–N259": 1.81, "Si14–Si31": 2.48, "Si14–N259": 1.81, "Si34–N259": 1.81}, "broken_bonds_angstrom": {"Si5–Si14": 3.84}}, {"eV_higher": 0.81, "net_spin_moment_mu_B": 0, "new_bonds_angstrom": {"Si1–Si29": 2.51, "Si11–Si14": 2.33, "Si11–N259": 1.72, "Si31–N259": 1.82, "Si34–N259": 1.81}, "broken_bonds_angstrom": {"Si1–Si11": 3.4, "Si11–Si29": 3.77}}]}}, {"charge": "0", "formation_energy_eV": {"HSE06": 1.62, "HISS": 1.69, "r²SCAN": 1.37}, "in_HSE06": {"net_spin_moment_mu_B": 1, "atoms": [{"atom": "N259", "bonds_angstrom": {"Si11": 1.822, "Si34": 1.827, "Si14": 1.849}, "bond_angles_degrees": [117.2, 119.6, 121.3], "iao_charge": -0.96}, {"atom": "Si31", "bonds_angstrom": {"Si42": 2.333, "Si50": 2.341, "Si21": 2.36}, "bond_angles_degrees": [109.1, 113.8, 114.6], "iao_charge": -0.05, "iao_charge_in_the_clean_stack": 0.0}], "new_bonds_angstrom": {"Si11–N259": 1.82, "Si14–N259": 1.85, "Si34–N259": 1.83}, "largest_move_of_a_host_atom_angstrom": {"within 5 Å": 0.45, "beyond": 0.15}, "hirshfeld_spins": {"Si31": 0.5}, "hyperfine_couplings_MHz": [{"atom": "Si31", "isotope": "Si-29", "isotropic": -235.8, "principal_values": [-367.1, -170.3, -169.9]}, {"atom": "Si32", "isotope": "Si-29", "isotropic": -33.8, "principal_values": [-42.8, -30.2, -28.4]}, {"atom": "N259", "isotope": "N-14", "isotropic": 18.8, "principal_values": [16.7, 16.8, 22.8]}, {"atom": "Si50", "isotope": "Si-29", "isotropic": 8.2, "principal_values": [5.5, 8.7, 10.5]}], "localised_orbitals": [{"eV": 1.16, "spin": "down", "filling": 0.0, "share_on_the_near_atoms": 0.49, "largest_shares": {"Si31": 0.31, "N259": 0.05}}], "included_correction_for_periodic_images_eV": 0.0, "near_atoms_angstrom": {"N259": [0.0, 0.0, 0.0], "Si11": [-1.62, -0.25, -0.79], "Si34": [0.39, -1.04, 1.45], "Si14": [1.32, 0.93, -0.91], "Si24": [1.06, -3.01, 0.41], "Si31": [-0.82, 2.62, 1.81], "Si5": [2.55, -0.63, -2.21], "Si10": [-2.31, 1.51, -2.14], "Si1": [-2.08, -2.18, -2.09], "Si2": [0.51, 2.73, -2.4], "Si41": [-1.34, -1.7, 3.0], "Si29": [-3.66, -0.52, 0.51], "Si45": [2.18, -0.52, 2.99], "Si25": [3.25, 1.81, 0.38], "O210": [-1.01, 2.25, -2.87], "Si13": [-0.74, -3.73, -0.94], "O178": [1.56, -1.15, -3.42], "Si50": [-2.59, 1.91, 3.17], "Si42": [1.02, 3.11, 3.14], "Si21": [-1.41, 4.31, 0.28]}}, "change of HSE06's formation energy in a cell of twice the area, eV": -0.01, "higher_forms_without_the_electronic_search": {"r²SCAN": [{"eV_higher": 0.14, "net_spin_moment_mu_B": 1, "new_bonds_angstrom": {"Si14–N259": 1.86, "Si31–N259": 1.84, "Si34–N259": 1.84}}, {"eV_higher": 0.51, "net_spin_moment_mu_B": 1, "new_bonds_angstrom": {"Si11–N259": 2.04, "Si14–N259": 2.03, "Si31–N259": 2.11, "Si34–N259": 1.95}}, {"eV_higher": 0.59, "net_spin_moment_mu_B": 1, "new_bonds_angstrom": {"Si11–N259": 1.86, "Si14–N259": 1.86, "Si31–N259": 1.85}}, {"eV_higher": 0.7, "net_spin_moment_mu_B": 1, "new_bonds_angstrom": {"Si1–Si29": 2.52, "Si11–Si14": 2.37, "Si11–N259": 1.77, "Si31–N259": 1.8, "Si34–N259": 1.8}, "broken_bonds_angstrom": {"Si1–Si11": 3.18, "Si11–Si29": 3.7}}, {"eV_higher": 0.83, "net_spin_moment_mu_B": 1, "new_bonds_angstrom": {"Si11–Si31": 2.5, "Si11–N259": 1.78, "Si14–N259": 1.83, "Si34–N259": 1.8}, "broken_bonds_angstrom": {"Si1–Si11": 3.55}}]}}, {"charge": "−1", "formation_energy_eV": {"HSE06": 2.49, "HISS": 2.88, "r²SCAN": 2.03}, "in_HSE06": {"net_spin_moment_mu_B": 0, "atoms": [{"atom": "N259", "bonds_angstrom": {"Si11": 1.804, "Si34": 1.818, "Si14": 1.832}, "bond_angles_degrees": [117.8, 120.8, 121.4], "iao_charge": -0.98}], "new_bonds_angstrom": {"Si11–N259": 1.8, "Si14–N259": 1.83, "Si34–N259": 1.82}, "largest_move_of_a_host_atom_angstrom": {"within 5 Å": 0.46, "beyond": 0.16}, "localised_orbitals": [{"eV": 0.56, "spin": "both", "filling": 1.0, "share_on_the_near_atoms": 0.52, "largest_shares": {"Si31": 0.36, "N259": 0.06}}], "included_correction_for_periodic_images_eV": 0.05, "near_atoms_angstrom": {"N259": [0.05, -0.14, -0.12], "Si34": [0.39, -1.04, 1.43], "Si11": [-1.61, -0.28, -0.82], "Si14": [1.32, 0.91, -0.91], "Si31": [-0.72, 2.36, 1.65], "Si24": [1.06, -3.02, 0.41], "Si5": [2.56, -0.63, -2.21], "Si10": [-2.31, 1.51, -2.13], "Si2": [0.51, 2.72, -2.37], "Si41": [-1.33, -1.68, 3.0], "Si1": [-2.09, -2.21, -2.1], "Si29": [-3.64, -0.5, 0.51], "Si45": [2.17, -0.5, 2.98], "Si25": [3.24, 1.81, 0.38], "O210": [-1.0, 2.24, -2.87], "Si13": [-0.75, -3.75, -0.94], "O178": [1.59, -1.16, -3.44]}}, "change of HSE06's formation energy in a cell of twice the area, eV": 0.0, "higher_forms_without_the_electronic_search": {"r²SCAN": [{"eV_higher": 0.04, "net_spin_moment_mu_B": 0, "new_bonds_angstrom": {"Si14–N259": 1.83, "Si31–N259": 1.8, "Si34–N259": 1.84}}, {"eV_higher": 0.23, "net_spin_moment_mu_B": 0, "new_bonds_angstrom": {"Si11–N259": 1.82, "Si31–N259": 1.83, "Si34–N259": 1.8}}, {"eV_higher": 0.59, "net_spin_moment_mu_B": 0, "new_bonds_angstrom": {"Si11–Si14": 2.47, "Si11–N259": 1.81, "Si31–N259": 1.8, "Si34–N259": 1.8}, "broken_bonds_angstrom": {"Si11–Si29": 3.31}}, {"eV_higher": 0.66, "net_spin_moment_mu_B": 0, "new_bonds_angstrom": {"Si11–N259": 1.85, "Si14–N259": 1.84, "Si31–N259": 1.83}}]}}], "agreement_of_the_functionals": {"formation_energies_of_one_sign": "3 of 3"}, "run_times": ["r²SCAN relaxation in our DFT code (258 atoms): 66 s on 16 vCPUs (AMD EPYC).", "search of the defect's forms with the learned potential PET-MAD, 2 runs (258 atoms): 249 to 345 s each on 16 vCPUs (Intel Xeon).", "r²SCAN single point with a search for lower states in our DFT code (258 atoms): 119 s on 16 vCPUs (AMD EPYC).", "r²SCAN rough single points on the proposed forms in our DFT code, 5 runs (258 atoms): 32 to 125 s each on 16 vCPUs (AMD EPYC 9755, Intel Xeon 6975P-C).", "r²SCAN relaxation in our DFT code, 26 runs (258 atoms): 12 to 19 s each on one H100.", "relaxations with a learned potential, and not DFT, 6 runs (258 atoms): 8 to 12 s each on one shared H100.", "r²SCAN single point with a search for lower states in our DFT code, 3 runs (258 atoms): 12 to 15 s each on one H100.", "HSE06 relaxation in our DFT code, 8 runs (258 to 516 atoms): 14 to 80 s each on one H100.", "HSE06 single point with a search for lower states in our DFT code (258 atoms): 34 s on one H200.", "HSE06 single point with a search for lower states in our DFT code, 7 runs (258 atoms): 35 to 39 s each on one H100.", "HISS single point with a search for lower states in our DFT code, 3 runs (258 atoms): 50 to 52 s each on one H100.", "HISS single point with a search for lower states in our DFT code (258 atoms): 60 s on one H200.", "TASK single point with a search for lower states in our DFT code, 3 runs (258 atoms): 12 to 15 s each on one H100.", "TASK single point with a search for lower states in our DFT code (258 atoms): 103 s on 16 vCPUs (AMD EPYC).", "HSE06 relaxation in our DFT code (516 atoms): 35 s on one H200."]}